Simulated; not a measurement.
{"series": "Loss of OMe from Si(OMe)ₙCl₄₋ₙ as a radical, in the gas", "what_changes": "the number of OMe ligands, n", "about": "These values are gathered from the members' own records, and the series may have further members that aren't given here. A pair of members is compared in the methods that have both. The methods disagree on it if two put it in opposite orders, each by more than any stated margin, and it's otherwise too close to tell if one is within that margin. Signs are counted likewise. A percentage is null where the mean size is within the margin. Agreement between methods doesn't show that they're right.", "quantities": [{"quantity": "the reaction's enthalpy at 298 K, in kJ/mol", "methods_and_checks": ["Single points, in Gaussian bases, on PBE0-D3(BJ) structures, with shared vibrational and spin–orbit terms. CCSD(T) is in a triple-zeta basis, with MP2's correction to quadruple zeta. A member may never have been made. The check that follows covers only the members that are marked as within it. On 36 measured main-group bond enthalpies (nearly all to H, halogens or alkyls, and none of them to Ga or In), ωB97M-V is off by a mean of 10 kJ/mol (3.1%), and passes the marks that were set beforehand."], "members": [{"member": "SiCl3(OMe)", "ωB97M-V": 488.2, "PBE0-D3(BJ)": 456.5, "r²SCAN-D4": 451.6, "ωB97M(2)": 493.9, "CCSD(T)": 496.0}, {"member": "SiCl(OMe)3", "ωB97M-V": 511.7, "PBE0-D3(BJ)": 478.9, "r²SCAN-D4": 473.3, "ωB97M(2)": 513.9, "CCSD(T)": 518.6}, {"member": "Si(OMe)4", "ωB97M-V": 520.0, "PBE0-D3(BJ)": 486.7, "r²SCAN-D4": 480.6, "ωB97M(2)": 519.8, "CCSD(T)": 525.5}], "agreement": {"margin": 4.0, "all methods": {"on_each_member's_sign": {"agree": 3, "disagree": 0}, "on_each_pair's_order": {"agree": 3, "disagree": 0}}, "PBE0-D3(BJ) against ωB97M-V": {"on_each_member's_sign": {"agree": 3, "disagree": 0}, "on_each_pair's_order": {"agree": 3, "disagree": 0}, "mean_difference": -32.6, "mean_absolute_difference_as_percent_of_the_mean_size": 6.4, "mean_absolute_difference_in_changes_between_members_as_percent_of_their_mean_size": 5.0}, "r²SCAN-D4 against ωB97M-V": {"on_each_member's_sign": {"agree": 3, "disagree": 0}, "on_each_pair's_order": {"agree": 3, "disagree": 0}, "mean_difference": -38.1, "mean_absolute_difference_as_percent_of_the_mean_size": 7.5, "mean_absolute_difference_in_changes_between_members_as_percent_of_their_mean_size": 8.8}, "ωB97M(2) against ωB97M-V": {"on_each_member's_sign": {"agree": 3, "disagree": 0}, "on_each_pair's_order": {"agree": 3, "disagree": 0}, "mean_difference": 2.57, "mean_absolute_difference_as_percent_of_the_mean_size": 0.5, "mean_absolute_difference_in_changes_between_members_as_percent_of_their_mean_size": 18.6}, "CCSD(T) against ωB97M-V": {"on_each_member's_sign": {"agree": 3, "disagree": 0}, "on_each_pair's_order": {"agree": 3, "disagree": 0}, "mean_difference": 6.73, "mean_absolute_difference_as_percent_of_the_mean_size": 1.3, "mean_absolute_difference_in_changes_between_members_as_percent_of_their_mean_size": 7.2}}}, {"quantity": "the length of the bond that breaks, in Å", "methods_and_checks": ["Relaxed in PBE0-D3(BJ), in the DFT code. On 33 measured gas-phase bond lengths, PBE0-D3(BJ) is off by a mean of 0.009 Å (0.5%), and passes the marks that were set beforehand."], "members": [{"member": "SiCl3(OMe)", "PBE0-D3(BJ)": 1.607}, {"member": "SiCl(OMe)3", "PBE0-D3(BJ)": 1.613}, {"member": "Si(OMe)4", "PBE0-D3(BJ)": 1.625}]}]}